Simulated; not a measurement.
{"formula": "Zn2SiO4", "space_group": "I-42d", "property": "point defect", "of": {"defect": "F on O's site"}, "method": {"name": "r²SCAN supercell at one k-point, searched from several starting structures in PBEsol, corrected for its size, and set against HSE06's band edges", "program": "VASP 6.6.1, with our DFT code for the band edges and the permittivity, and pydefect 0.10.1 for the correction", "known_error": "Twenty donors' levels were 0.15 eV from measured ones on average, but the seven deeper than 0.1 eV were 0.4 off and the worst 1.4; formation energies were 0.5 eV off for Schottky and Frenkel pairs, nearly all in halides, and a like calculation of neutral oxygen vacancies was 0.8 eV off."}, "notes": ["Charges from +1 to −1 were calculated, in a supercell of 56 atoms whose images lie 9.5 Å apart. There, at one mean-value k-point, away from Γ, VASP relaxed nine defect structures with PBEsol, and then, with r²SCAN, the best at each charge that the defect held. A relaxation stops, often at its first step in the second functional, once it is predicted to gain under 4 meV more in the first or 8 meV in the second, and that gain is counted. One that runs out of steps may have up to 50 meV left. The size correction (after Kumagai and Oba) uses a static permittivity of 8.8 to 9.0 by axis.", "The remaining notes are on the crystal's structure and ground state.", "The measured crystal that matches it was made under high pressure, and may be only metastable at normal pressure.", "A real form can lie above another if it is made at high pressure or temperature. DFT can also misrank two forms, as r²SCAN puts rutile above anatase, and hcp Co above bcc.", "The gap in r²SCAN is typically 20 to 30% too narrow, by our tests."], "caution": "Some of these results are doubtful; see the notes after them.", "values": {"host_band_gap_eV": 4.74, "stable_charges": [1, -1], "further_charges_may_be_stable": true, "transition_levels": [{"charges": "+1/-1", "above_valence_band_eV": 4.65, "below_conduction_band_eV": 0.09}], "formation_energy_with_fermi_level_at_valence_band_top_eV": {"+1": -2.48, "-1": 6.82}, "formation_energy_with_fermi_level_in_mid_gap_eV": -0.11, "growth_for_these_energies": {"favours_the_defect": "most", "chemical_potentials_from_elements_at_0_K_eV": {"F": -3.89, "O": -3.33}, "in_equilibrium_with": ["elemental Zn", "solid SiO₂ from the Materials Project", "solid ZnF₂ from the Materials Project"]}}, "structure": {"cell": {"a": 7.013, "c": 6.441}, "sites": [["Zn", "8d", 0.3438, 0.25, 0.125], ["Si", "4a", 0, 0, 0], ["O", "16e", 0.0151, 0.693, 0.3921]], "relaxed_in": "r²SCAN", "starting_structure": "a measured one from the Crystallography Open Database"}, "ground_state": {"method": "r²SCAN", "program": "our DFT code", "energy_above_hull_meV_per_atom": 16, "magnetic_order": "none"}, "notes_on_the_results": {"notes": ["Aligned by the mean electrostatic potential, HSE06's valence-band top lies 0.94 eV below r²SCAN's, and its conduction-band bottom 0.39 eV above r²SCAN's, whose gap is 3.41 eV with the supercell's settings. Unless it is said below, a deep level stays put while those edges move, so its depth changes by that edge's shift.", "The level (+1/−1) takes more than one electron at once, but there the charge 0 lies 0.03 eV higher by a hydrogen-like estimate, so near that a negative U isn't shown.", "At a charge of +1, it has 1 Si at 1.68 Å, where O had 1 Si at 1.64 Å and 2 Zn at 1.96 Å (of which 2 Zn are now 2.29 to 2.33 Å away). At a charge of −1, it has 3 Zn at 1.96 to 2.19 Å, where O had 1 Si at 1.64 Å and 2 Zn at 1.96 Å (of which 1 Si is now 3.43 Å away), and lies 1.9 Å off the site.", "At a charge of −1 the extra electrons spread widely from each of the search's usual starting structures that settled in PBEsol, whose conduction band lies too low. So four distorted starting structures were relaxed again at a k-point where that band lies 1.07 eV higher. The lowest structure that kept those electrons localised was relaxed in r²SCAN at the usual k-point, and kept them there too.", "F₂ and O₂ are taken as no richer than at 1000 K and 1 bar, and all else is at 0 K. With the Fermi level less than 2.48 eV above the valence-band top its energy is below zero, so it would form until it had pushed the Fermi level back.", "The level (+1/−1) lies inside r²SCAN's own conduction band, and would leave the gap if it moved with that edge to HSE06's. The level (+1/−1) lies so near the conduction-band bottom that the charge −1 may not be stable. Only the nearest neighbours are listed, so longer bonds may be left out. HSE06 often makes so wide a gap too narrow, by a few tenths of an eV or, in the widest, by over 2 eV, so levels may lie further from one edge or both than is given, and one just inside the true gap may be missed. The edges' error also passes into the formation energies of charged states, and of those with a shallow or localised carrier.", "The remaining notes are on the crystal's structure and ground state.", "The crystal lies 16 meV per atom above another structure of this formula, a measured one (COD 9007627) in space group R-3."]}, "run_times": {"this_property": ["Our DFT code, r²SCAN single point (14 atoms, 4×4×4 k-mesh): 8 s on 4 vCPUs (AMD EPYC).", "Our DFT code, HSE06 single point with band energies (14 atoms, 32 k-points, bands at 1 k-point): 18 s on 16 vCPUs (AMD EPYC).", "Our DFT code, r²SCAN single point with band energies (14 atoms, 5×5×5 k-mesh, bands at 4 k-points): 11 s on 4 vCPUs (AMD EPYC).", "Our DFT code, r²SCAN DFPT Γ-point phonons, permittivity and Born charges with their ground state (14 atoms, 4×4×4 k-mesh, further k-points of its own for the field's response): 22 s on 16 vCPUs (AMD EPYC).", "pydefect, finite-size charge corrections, 9 runs: 2 to 3 s each on 4 vCPUs, summing to 22 s.", "Its runs, timed or not, include those on the perfect crystal, and any on an element, but not those behind its hull of competing phases."]}}